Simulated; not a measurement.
{"property": "adsorption energy", "adsorbate": "O", "adsorbate_name": "oxygen atom", "adsorbate_formula": "O", "surface": "a free monolayer of WS₂", "series": ["Adsorption of single atoms on a free monolayer of WS₂, changing the element", "Adsorption of O on layered materials, changing the material"], "definition": "The energy of the slab with one adsorbate, less those of the relaxed clean slab and the free adsorbate, so that a negative one means binding. It has no zero-point, thermal or spin–orbit term.", "method": "Plane-wave PAW DFT, with a dipole correction and Gaussian smearing of 0.01 eV, extrapolated to none. r²SCAN+rVV10 relaxed the slabs at a cutoff of 570 eV with a shifted 2×2 mesh. rev-vdW-DF2, RPBE-D3, HSE06-D3 and ωB97M-V are self-consistent single points on those structures, at 510 eV (570 for ωB97M-V). D3 is the dftd3 library's, with zero damping for RPBE and Becke–Johnson damping for HSE06. The free adsorbate is in a box, at Γ. The DFT code's cutoffs are the middle of a smooth edge, and its single points have its search for lower electronic states. The slab's runs have no spin, and that with the adsorbate was tested for a magnetic state.", "slab": "The sheet has the bulk crystal's lattice, and one atom is held so that it can't drift. Its cell has 32 S and 16 W, and one adsorbate on one side, which is 0.72 per nm².", "search": "The learned potential PET-MAD with D3 proposed poses from 64 starts and 8 further moves. DFT took a few steps in 4 trials, starting with 0 or 2 unpaired electrons, and went on to relax 1. The search didn't look for reactions with the surface or for sites beneath it, which may lie lower. Starts were put in contact, so a barrier may lie between the gas and a structure here.", "known_errors": "Against 9 measured energies of hydrocarbons, N₂ and CO on graphite or graphene, r²SCAN+rVV10 passed our check. It missed them by 0.01 eV on average (3% of their mean), and changes between like cases by 0.02 eV (7%). The other methods' errors in the energies were 6% in rev-vdW-DF2 and 6% in RPBE-D3. None of those adsorbates was a radical or a reactive fragment, so this case counts as unchecked. In 76 adsorptions of molecules on silicon and, less often, its oxide and nitride, mostly weak ones, the mean differences from our values corrected to CCSD(T) were 8% (0.05 eV) for r²SCAN+rVV10, 10% for rev-vdW-DF2, 12% for ωB97M-V, 15% for RPBE-D3 and 17% for HSE06-D3. In 70 random cases, two searches that were at least as thorough as this one differed by over 0.05 eV in five (by up to 1.2 eV, or about 50%), and in a sixth only one of them found a minimum with the molecule whole. So a lower structure is missed in a few per cent or more. In 25 cases, 1.3 to 2 times the area moved the energy by 0.02 eV on average (1%), and 0.19 at most. In 27 cases on nine crystalline faces, a slab half as thick again moved it by 0.01 eV on average (1%) and 0.08 at most, but on rutile TiO₂(110) the thickness moved it by up to 0.3 eV (12%).", "adsorption_energy_eV": {"r²SCAN+rVV10": -3.25, "rev-vdW-DF2": -3.49, "RPBE-D3": -3.23, "HSE06-D3": -3.06, "ωB97M-V": -2.9}, "the_same_from_half_of_O2_eV": {"r²SCAN+rVV10": -0.42, "rev-vdW-DF2": -0.41, "RPBE-D3": -0.33, "HSE06-D3": -0.34, "ωB97M-V": -0.22}, "in_r²SCAN+rVV10": {"geometry": {"about": "A bond here is a distance within 0.4 Å of the sum of two covalent radii, or 0.3 Å with H.", "binding": "It is bonded to 1 S of the surface.", "bonds_to_the_surface": {"adsorbate O to surface S (which had bonds to 3 W)": {"ang": [1.47], "bond_index_ICOBI": [1.09]}}, "height_of_its_lowest_O_over_the_outermost_S_ang": 1.37, "largest_move_in_the_slab_but_for_H_ang": {"S": 0.11}, "shortest_distance_to_its_periodic_images_ang": 12.68}, "parts_of_the_energy_eV": {"straining_the_slab": 0.08, "joining_the_two_in_those_shapes": -3.33}, "rVV10's_term_within_the_whole_eV": -0.08, "bader_charges_e": {"net_on_the_adsorbate's_atoms": -1.24, "at_its_closest_bonds_before_and_after": {"surface S (which had bonds to 3 W)": [-0.73, 0.47]}}, "shift_of_the_vacuum_level_on_adsorption_eV": 0.3, "moments_muB": {"free_adsorbate": 2.0, "clean_slab": 0.0, "slab_with_the_adsorbate": 0.0, "of_which_on_the_adsorbate_by_hirshfeld": 0.0}, "vibrations": {"about": "Harmonic and unscaled. The slab is fixed but for atoms bonded to the adsorbate (unless 6.5 or more times as heavy as their partner), so some modes are partly the slab's. The zero-point change is with all of it fixed. The adsorbed list has only modes with over 12% of their kinetic energy on the adsorbate. Modes against the surface are rough, and those under 100 cm⁻¹ aren't listed.", "adsorbed_per_cm": [1154], "change_of_zero_point_energy_on_adsorption_eV": 0.08}, "structure": {"about": "In Å, from the slab's nearest atom, with z along the outward normal.", "cell_ang": [[12.682, 0.0, 0.0], [-6.341, 10.983, 0.0], [0.0, 0.0, 20.0]], "adsorbate": ["O 0.00 0.00 1.47"], "nearest_atoms_of_the_slab": ["S 0.00 0.00 0.00", "S -1.58 -2.74 0.11", "S -3.17 0.00 0.11", "S 1.58 -2.74 0.11", "S -1.58 2.74 0.11", "S 1.58 2.74 0.11", "S 3.17 0.00 0.11", "W 0.00 -1.87 -1.47", "W -1.62 0.93 -1.47", "W 1.62 0.93 -1.47"]}}, "orbital_levels_from_the_vacuum_eV": {"about": "A thin slab's edges differ from a thick crystal's, and may be those of either face. An empty level within 1.2 eV of the vacuum is left out.", "r²SCAN+rVV10": {"clean_slab_over_the_whole_zone": {"highest_filled": -5.95, "lowest_empty": -3.98}, "free_adsorbate": {"highest_filled": -7.89, "lowest_empty": -5.43}, "clean_slab_on_the_mesh": {"highest_filled": -6.01, "lowest_empty": -3.9}, "with_the_adsorbate_on_the_mesh": {"highest_filled": -6.28, "lowest_empty": -4.21, "shares_of_those_on_the_adsorbate": [0.02, 0.0]}}, "HSE06": {"clean_slab_over_the_whole_zone": {"highest_filled": -6.12, "lowest_empty": -3.79}, "free_adsorbate": {"highest_filled": -9.06, "lowest_empty": -4.72}, "clean_slab_on_the_mesh": {"highest_filled": -6.19, "lowest_empty": -3.69}, "with_the_adsorbate_on_the_mesh": {"highest_filled": -6.48, "lowest_empty": -4.04, "shares_of_those_on_the_adsorbate": [0.01, 0.0]}}}, "runs_below": "They are those on the slab with its adsorbate, and any that ran out of memory. The references' had like inputs, and are left out with their warnings. The first steps were stopped after six on purpose, which the DFT code can call a failure.", "run_times": ["search for poses with the learned potential PET-MAD-S 1.6.0 and D3 (49 atoms): 103 s on 16 vCPUs (Intel Xeon).", "r²SCAN+rVV10 first steps from several poses in the DFT code (49 atoms): 426 s on 8 vCPUs (AMD EPYC).", "r²SCAN+rVV10 forces at displaced structures, for vibrations, in the DFT code (49 atoms): 364 s on 8 vCPUs (AMD EPYC).", "r²SCAN+rVV10 single point (49 atoms): 253 s on 8 vCPUs (AMD EPYC).", "rev-vdW-DF2 and RPBE single points (49 atoms): 32 s on 8 vCPUs (AMD EPYC).", "HSE06 single point (49 atoms): 14 s on one H200.", "ωB97M-V single point (49 atoms): 30 s on one H200."]}